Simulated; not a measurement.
{"material": "amorphous Tm₀.₉Zn₀.₁O₁.₄₅ on Ge", "family": "amorphous insulators on silicon, germanium and other cubic channels", "design": {"channel": "Ge", "host": "Tm", "guest": "Zn", "share": 0.1, "nitrogen": 0}, "what": "one periodic stack of amorphous Tm₀.₉Zn₀.₁O₁.₄₅ and Ge(001), with two interfaces", "formula": "Tm46Zn5Ge88O90", "method": "A stack is periodic, with two abrupt interfaces on Ge(001), and has no native oxide, interlayer, hydrogen or fixed charge. The insulator has just enough extra anions to take the electrons of the faces' cut bonds. The insulator was melted and quenched between the faces by the learned potential PET-MAD, with every mass set to 25 u, under restraints that keep the channel whole, its back bonds free of anions, the anions apart and the film unpolarised. Then r²SCAN relaxed it for up to about eight steps at one k-point, with the channel's inner planes held, and lined up the two sides by the potentials at their atoms. The insulator's edges are medians over 6 cells of the glass alone, which PET-MAD quenched and r²SCAN relaxed. They are from PBE0 with 1/ε∞ of exact exchange, in one snapshot of PET-MAD's zero-point and 300 K vibrations. The channel's edges are HSE06's at r²SCAN's lattice, with the valence edge raised as spin–orbit coupling raises r²SCAN's. The code is our DFT code, but for the channel's lattice and spin–orbit shift and the glass's ε∞, which are VASP's.", "check_against_measurements": {"summary": "This method failed its check, against internal photoemission from one group on 12 channels and photoemission from seven groups on silicon. Between channels, a change in the insulator's conduction edge over the channel's valence edge was 0.68 eV off (root mean square), where 0.5 was allowed and predicting no change gives 0.70. A change of insulator was 0.69 eV off for electrons, against 0.64, and 0.87 for holes, against 0.92. Without silica, both were about twice as far off as predicting no change. Against internal photoemission, the conduction edges of insulators other than silica lay 0.5 eV too low on silicon, on average, and 0.5 eV too high on germanium. Barriers for holes were 0.7 eV too high on average, and Al₂O₃'s and HfO₂'s on silicon 0.9 to 2.3 eV too high. Nine of the alloy channels weren't compared, SiGe among them. The channel's gap, which the barrier for electrons subtracts, is unchecked, as are the density, the permittivity and the bonds.", "properties": {}}, "known_limit": "Where our DFT code holds a lanthanide's 4f shell in the core, it uses pslibrary's PAW files with an added f projector. That projector was set by agreement with VASP, so a repeat in VASP isn't wholly independent.", "caveats": ["The potential feels no long-range field, and it sets where the ions near the interface end up, and so the interface's dipole. Melting eight pairs again in r²SCAN moved their mean barriers by up to 0.7 eV, and the standard errors leave that out.", "A stack has a gap if r²SCAN gives it over 0.3 eV at its one k-point. The others are averaged in, and the mean is unsound if they are the majority.", "The learned potential treated Tm as Lu. DFT has Tm with its 4f shell in the core, so the edges leave out any 4f levels.", "By our own rule, a cell is partly crystallised if its cations' strongest Bragg peak is over half a perfect crystal's. Glassy ones have 0.15 to 0.4 of it, and some lie between.", "The hybrid's gaps of these glasses can miss those of real films by about 2 eV either way. Silica's is 9.9 eV against a measured 8.9 (Afanas'ev and Stesmans, 2000)."], "this_stack": {"electron_barrier_ev": 2.049, "hole_barrier_ev": 2.706, "r2scan_gap_at_one_k_point_ev": 0.737}, "mean_of_all_stacks": {"electron_barrier_ev": 2.531, "hole_barrier_ev": 2.23, "percent_with_a_gap": 90.0}, "partly_crystallised": false, "strongest_bragg_peak_of_the_cations": 0.302, "mean_atom_of_the_channel_faces": {"bonds_to_insulator_anions": 2.188, "bonds_to_insulator_cations": 0.0, "bonds_along_the_face": 0.0, "share_with_under_four_bonds": 0.0}, "largest_force_left_ev_angstrom": 0.147, "quench_ps": 14.4, "structure_from_learned_potential": {"lattice_angstrom": [[11.361, 0.0, 0.0], [0.0, 11.361, 0.0], [0.0, 0.0, 30.908]], "sites_fractional": [["Ge", 0.0438, 0.0024, 0.4799], ["Ge", 0.2264, 0.2558, 0.457], ["Ge", 0.9558, 0.4856, 0.4569], ["Ge", 0.2513, 0.7598, 0.4609], ["Ge", 0.4602, 0.9783, 0.463], ["Ge", 0.753, 0.2531, 0.459], ["Ge", 0.506, 0.5356, 0.4658], ["Ge", 0.7358, 0.7338, 0.4627], ["Ge", 0.1074, 0.3807, 0.4113], ["Ge", 0.3685, 0.1297, 0.4156], ["Ge", 0.1175, 0.8802, 0.4163], ["Ge", 0.373, 0.6332, 0.414], ["Ge", 0.6109, 0.3788, 0.4188], ["Ge", 0.8846, 0.1086, 0.4209], ["Ge", 0.6203, 0.8786, 0.4189], ["Ge", 0.8606, 0.6279, 0.4105], ["Ge", 0.9905, 0.2422, 0.3685], ["Ge", 0.2464, 0.0005, 0.369], ["Ge", 0.998, 0.7512, 0.369], ["Ge", 0.2483, 0.5017, 0.3693], ["Ge", 0.4977, 0.2506, 0.3697], ["Ge", 0.7497, 0.0013, 0.3712], ["Ge", 0.5022, 0.7533, 0.3689], ["Ge", 0.7397, 0.4938, 0.368], ["Ge", 0.125, 0.125, 0.3216], ["Ge", 0.375, 0.375, 0.3216], ["Ge", 0.125, 0.625, 0.3216], ["Ge", 0.375, 0.875, 0.3216], ["Ge", 0.625, 0.125, 0.3216], ["Ge", 0.875, 0.375, 0.3216], ["Ge", 0.625, 0.625, 0.3216], ["Ge", 0.875, 0.875, 0.3216], ["Ge", 0.0, 0.0, 0.2757], ["Ge", 0.25, 0.25, 0.2757], ["Ge", 0.0, 0.5, 0.2757], ["Ge", 0.25, 0.75, 0.2757], ["Ge", 0.5, 0.0, 0.2757], ["Ge", 0.75, 0.25, 0.2757], ["Ge", 0.5, 0.5, 0.2757], ["Ge", 0.75, 0.75, 0.2757], ["Ge", 0.125, 0.375, 0.2297], ["Ge", 0.375, 0.125, 0.2297], ["Ge", 0.125, 0.875, 0.2297], ["Ge", 0.375, 0.625, 0.2297], ["Ge", 0.625, 0.375, 0.2297], ["Ge", 0.875, 0.125, 0.2297], ["Ge", 0.625, 0.875, 0.2297], ["Ge", 0.875, 0.625, 0.2297], ["Ge", 0.0, 0.25, 0.1838], ["Ge", 0.25, 0.0, 0.1838], ["Ge", 0.0, 0.75, 0.1838], ["Ge", 0.25, 0.5, 0.1838], ["Ge", 0.5, 0.25, 0.1838], ["Ge", 0.75, 0.0, 0.1838], ["Ge", 0.5, 0.75, 0.1838], ["Ge", 0.75, 0.5, 0.1838], ["Ge", 0.125, 0.125, 0.1378], ["Ge", 0.375, 0.375, 0.1378], ["Ge", 0.125, 0.625, 0.1378], ["Ge", 0.375, 0.875, 0.1378], ["Ge", 0.625, 0.125, 0.1378], ["Ge", 0.875, 0.375, 0.1378], ["Ge", 0.625, 0.625, 0.1378], ["Ge", 0.875, 0.875, 0.1378], ["Ge", 0.9964, 0.0047, 0.0911], ["Ge", 0.2566, 0.2476, 0.0931], ["Ge", 0.995, 0.5061, 0.0906], ["Ge", 0.2582, 0.743, 0.0915], ["Ge", 0.5043, 0.9974, 0.0915], ["Ge", 0.7456, 0.2565, 0.0864], ["Ge", 0.5054, 0.4977, 0.0892], ["Ge", 0.748, 0.7542, 0.092], ["Ge", 0.1325, 0.3829, 0.051], ["Ge", 0.4054, 0.149, 0.0475], ["Ge", 0.1361, 0.8806, 0.0512], ["Ge", 0.3885, 0.6247, 0.0422], ["Ge", 0.6321, 0.3919, 0.0341], ["Ge", 0.8798, 0.1369, 0.0406], ["Ge", 0.6557, 0.9012, 0.0453], ["Ge", 0.8723, 0.6351, 0.043], ["Ge", 0.0455, 0.2416, 0.0019], ["Ge", 0.2592, 0.0228, 0.012], ["Ge", 0.995, 0.7827, 0.0042], ["Ge", 0.2566, 0.4893, 0.9996], ["Ge", 0.4791, 0.3133, 0.9819], ["Ge", 0.8024, 0.0219, 0.9781], ["Ge", 0.541, 0.7525, 0.0049], ["Ge", 0.7473, 0.549, 0.9833], ["Tm", 0.8163, 0.4398, 0.5468], ["Tm", 0.2426, 0.0988, 0.7299], ["O", 0.9443, 0.1883, 0.8289], ["O", 0.3624, 0.2457, 0.684], ["Tm", 0.7435, 0.9572, 0.8789], ["Tm", 0.1161, 0.2189, 0.5465], ["O", 0.7184, 0.7951, 0.6239], ["O", 0.0999, 0.5831, 0.5813], ["O", 0.2387, 0.8408, 0.6064], ["Tm", 0.0145, 0.1459, 0.6777], ["O", 0.7246, 0.4013, 0.7954], ["Zn", 0.4474, 0.6562, 0.6508], ["O", 0.2095, 0.6947, 0.7745], ["O", 0.2085, 0.8497, 0.8885], ["O", 0.6407, 0.1105, 0.8596], ["O", 0.3344, 0.5753, 0.597], ["Tm", 0.0472, 0.2796, 0.7768], ["Tm", 0.0206, 0.4127, 0.6199], ["Zn", 0.9771, 0.0412, 0.7965], ["O", 0.6594, 0.5368, 0.5678], ["O", 0.7126, 0.2155, 0.5135], ["O", 0.7643, 0.8333, 0.7149], ["O", 0.8556, 0.0361, 0.6754], ["Tm", 0.0409, 0.9456, 0.9227], ["Tm", 0.9496, 0.2366, 0.8959], ["O", 0.9686, 0.8234, 0.5939], ["Tm", 0.7532, 0.0137, 0.7357], ["Tm", 0.3315, 0.2845, 0.8109], ["O", 0.6185, 0.6402, 0.4848], ["O", 0.5192, 0.8225, 0.5754], ["O", 0.2062, 0.5682, 0.9541], ["O", 0.5287, 0.4056, 0.9369], ["O", 0.0698, 0.9016, 0.8103], ["Tm", 0.5382, 0.4965, 0.792], ["Tm", 0.2381, 0.5162, 0.5403], ["O", 0.0676, 0.7566, 0.9528], ["O", 0.4518, 0.8182, 0.6719], ["O", 0.2873, 0.3381, 0.8826], ["O", 0.1834, 0.1534, 0.7985], ["O", 0.9721, 0.4554, 0.7568], ["O", 0.5446, 0.9027, 0.877], ["Tm", 0.2942, 0.723, 0.839], ["Tm", 0.2181, 0.9993, 0.8409], ["Tm", 0.5661, 0.1582, 0.5602], ["Tm", 0.7561, 0.2061, 0.8127], ["O", 0.8065, 0.76, 0.5137], ["O", 0.2341, 0.0782, 0.5651], ["O", 0.8801, 0.0841, 0.9313], ["O", 0.9908, 0.1135, 0.6086], ["Tm", 0.6707, 0.7243, 0.5638], ["O", 0.4711, 0.1846, 0.9461], ["O", 0.9733, 0.0717, 0.5257], ["Tm", 0.2535, 0.193, 0.9255], ["Tm", 0.788, 0.4897, 0.8614], ["O", 0.1609, 0.5978, 0.8647], ["O", 0.8293, 0.5452, 0.9339], ["Tm", 0.9662, 0.5988, 0.7074], ["Zn", 0.1533, 0.4191, 0.8654], ["O", 0.2217, 0.3393, 0.5067], ["O", 0.3234, 0.3526, 0.9784], ["O", 0.1828, 0.3192, 0.6009], ["Tm", 0.5795, 0.927, 0.6352], ["O", 0.0629, 0.2965, 0.9489], ["O", 0.3624, 0.885, 0.8095], ["O", 0.1913, 0.6676, 0.5019], ["O", 0.9101, 0.901, 0.9796], ["O", 0.4651, 0.8178, 0.9603], ["Tm", 0.3757, 0.7413, 0.7372], ["Tm", 0.4863, 0.4688, 0.582], ["O", 0.6998, 0.0681, 0.5971], ["O", 0.3728, 0.0925, 0.8717], ["O", 0.2946, 0.9759, 0.9576], ["O", 0.6259, 0.1181, 0.7729], ["Tm", 0.0911, 0.9638, 0.5858], ["O", 0.0515, 0.0329, 0.7356], ["O", 0.9273, 0.6232, 0.8487], ["Tm", 0.4198, 0.4887, 0.8848], ["O", 0.638, 0.663, 0.9682], ["O", 0.1063, 0.5086, 0.6724], ["O", 0.6601, 0.3235, 0.6923], ["O", 0.315, 0.6116, 0.6908], ["O", 0.9898, 0.4185, 0.8774], ["O", 0.3957, 0.6747, 0.8988], ["O", 0.2688, 0.9006, 0.722], ["Tm", 0.8739, 0.8527, 0.6538], ["O", 0.8717, 0.5212, 0.6058], ["O", 0.3543, 0.8674, 0.4861], ["Zn", 0.6826, 0.6914, 0.7215], ["Tm", 0.5867, 0.7215, 0.8969], ["Tm", 0.8476, 0.1574, 0.564], ["Tm", 0.7168, 0.4677, 0.641], ["Tm", 0.0984, 0.8403, 0.7443], ["O", 0.7842, 0.557, 0.7], ["O", 0.6073, 0.5506, 0.8649], ["O", 0.3969, 0.134, 0.7713], ["O", 0.5443, 0.5268, 0.6442], ["O", 0.8122, 0.9795, 0.8041], ["O", 0.9686, 0.704, 0.765], ["O", 0.1176, 0.1002, 0.8922], ["O", 0.5444, 0.6508, 0.7502], ["Tm", 0.4798, 0.994, 0.9305], ["Tm", 0.0706, 0.5746, 0.8015], ["O", 0.1436, 0.1324, 0.4788], ["O", 0.3899, 0.5658, 0.8221], ["O", 0.141, 0.2667, 0.7165], ["O", 0.0356, 0.7603, 0.6804], ["O", 0.6119, 0.0724, 0.6864], ["Tm", 0.2743, 0.4094, 0.7047], ["Tm", 0.0184, 0.5939, 0.9105], ["O", 0.4971, 0.3414, 0.842], ["O", 0.7246, 0.306, 0.5971], ["O", 0.8565, 0.2028, 0.7493], ["O", 0.1488, 0.122, 0.9889], ["Tm", 0.3162, 0.186, 0.6193], ["Tm", 0.8073, 0.3784, 0.7322], ["Tm", 0.5878, 0.2647, 0.8929], ["O", 0.8424, 0.381, 0.4747], ["O", 0.0928, 0.8855, 0.5174], ["Tm", 0.7399, 0.1848, 0.6533], ["O", 0.9022, 0.3097, 0.6662], ["O", 0.9548, 0.3158, 0.5592], ["O", 0.1967, 0.0645, 0.6588], ["O", 0.448, 0.0432, 0.6056], ["Tm", 0.1873, 0.6603, 0.6357], ["O", 0.4162, 0.3803, 0.7546], ["O", 0.4282, 0.505, 0.514], ["Tm", 0.8897, 0.7968, 0.8225], ["Tm", 0.4953, 0.0257, 0.8202], ["Tm", 0.5181, 0.2179, 0.7241], ["O", 0.7681, 0.3067, 0.8802], ["Tm", 0.0084, 0.7153, 0.5393], ["O", 0.1751, 0.403, 0.8008], ["Tm", 0.2779, 0.7593, 0.9423], ["Zn", 0.2957, 0.9132, 0.6597], ["O", 0.6751, 0.9828, 0.9473], ["O", 0.4529, 0.2875, 0.5837], ["Tm", 0.3684, 0.9239, 0.5588], ["O", 0.4877, 0.0382, 0.5145], ["O", 0.7274, 0.7764, 0.8575], ["O", 0.9215, 0.8861, 0.8813], ["O", 0.9584, 0.5454, 0.5097]]}, "structure_after_r2scan": {"lattice_angstrom": [[11.361, 0.0, 0.0], [0.0, 11.361, 0.0], [0.0, 0.0, 30.908]], "sites_fractional": [["Ge", 0.0739, 0.9821, 0.4824], ["Ge", 0.2352, 0.2424, 0.4557], ["Ge", 0.9654, 0.4751, 0.4551], ["Ge", 0.2621, 0.7489, 0.4581], ["Ge", 0.4697, 0.9706, 0.4608], ["Ge", 0.763, 0.2421, 0.4554], ["Ge", 0.5147, 0.5276, 0.4636], ["Ge", 0.7426, 0.7255, 0.4605], ["Ge", 0.114, 0.3685, 0.4109], ["Ge", 0.3783, 0.124, 0.4145], ["Ge", 0.1247, 0.8717, 0.4163], ["Ge", 0.3813, 0.6233, 0.412], ["Ge", 0.6192, 0.371, 0.4185], ["Ge", 0.8937, 0.0998, 0.4179], ["Ge", 0.6287, 0.8741, 0.4177], ["Ge", 0.8686, 0.6194, 0.4099], ["Ge", 0.9885, 0.2406, 0.3668], ["Ge", 0.2476, 0.0006, 0.3687], ["Ge", 0.9979, 0.7502, 0.3683], ["Ge", 0.2479, 0.4978, 0.3684], ["Ge", 0.5003, 0.2508, 0.3681], ["Ge", 0.7514, 0.0035, 0.369], ["Ge", 0.5042, 0.7525, 0.3679], ["Ge", 0.7411, 0.4925, 0.3672], ["Ge", 0.125, 0.125, 0.3216], ["Ge", 0.375, 0.375, 0.3216], ["Ge", 0.125, 0.625, 0.3216], ["Ge", 0.375, 0.875, 0.3216], ["Ge", 0.625, 0.125, 0.3216], ["Ge", 0.875, 0.375, 0.3216], ["Ge", 0.625, 0.625, 0.3216], ["Ge", 0.875, 0.875, 0.3216], ["Ge", 0.0, 0.0, 0.2757], ["Ge", 0.25, 0.25, 0.2757], ["Ge", 0.0, 0.5, 0.2757], ["Ge", 0.25, 0.75, 0.2757], ["Ge", 0.5, 0.0, 0.2757], ["Ge", 0.75, 0.25, 0.2757], ["Ge", 0.5, 0.5, 0.2757], ["Ge", 0.75, 0.75, 0.2757], ["Ge", 0.125, 0.375, 0.2297], ["Ge", 0.375, 0.125, 0.2297], ["Ge", 0.125, 0.875, 0.2297], ["Ge", 0.375, 0.625, 0.2297], ["Ge", 0.625, 0.375, 0.2297], ["Ge", 0.875, 0.125, 0.2297], ["Ge", 0.625, 0.875, 0.2297], ["Ge", 0.875, 0.625, 0.2297], ["Ge", 0.0, 0.25, 0.1838], ["Ge", 0.25, 0.0, 0.1838], ["Ge", 0.0, 0.75, 0.1838], ["Ge", 0.25, 0.5, 0.1838], ["Ge", 0.5, 0.25, 0.1838], ["Ge", 0.75, 0.0, 0.1838], ["Ge", 0.5, 0.75, 0.1838], ["Ge", 0.75, 0.5, 0.1838], ["Ge", 0.125, 0.125, 0.1378], ["Ge", 0.375, 0.375, 0.1378], ["Ge", 0.125, 0.625, 0.1378], ["Ge", 0.375, 0.875, 0.1378], ["Ge", 0.625, 0.125, 0.1378], ["Ge", 0.875, 0.375, 0.1378], ["Ge", 0.625, 0.625, 0.1378], ["Ge", 0.875, 0.875, 0.1378], ["Ge", 0.9979, 0.0018, 0.0917], ["Ge", 0.2577, 0.2456, 0.0937], ["Ge", 0.9979, 0.5019, 0.0916], ["Ge", 0.259, 0.7418, 0.0913], ["Ge", 0.5063, 0.996, 0.091], ["Ge", 0.7488, 0.2519, 0.0873], ["Ge", 0.5077, 0.4943, 0.09], ["Ge", 0.7506, 0.751, 0.0917], ["Ge", 0.132, 0.3765, 0.0516], ["Ge", 0.4008, 0.1436, 0.0469], ["Ge", 0.1345, 0.8771, 0.0502], ["Ge", 0.3871, 0.6164, 0.0424], ["Ge", 0.6329, 0.3831, 0.0352], ["Ge", 0.8801, 0.1288, 0.0411], ["Ge", 0.6537, 0.8932, 0.0439], ["Ge", 0.8744, 0.6265, 0.0435], ["Ge", 0.0395, 0.2389, 0.0033], ["Ge", 0.253, 0.0235, 0.0113], ["Ge", 0.9963, 0.7699, 0.0052], ["Ge", 0.2602, 0.4736, 0.0], ["Ge", 0.4832, 0.2965, 0.9833], ["Ge", 0.8017, 0.005, 0.9804], ["Ge", 0.5411, 0.7406, 0.0055], ["Ge", 0.7502, 0.5369, 0.9845], ["Tm", 0.8212, 0.4135, 0.5431], ["Tm", 0.2496, 0.0763, 0.7302], ["O", 0.9469, 0.1614, 0.8287], ["O", 0.3637, 0.221, 0.685], ["Tm", 0.7517, 0.9415, 0.8805], ["Tm", 0.1254, 0.2, 0.545], ["O", 0.7282, 0.7776, 0.6196], ["O", 0.1059, 0.5673, 0.5794], ["O", 0.2555, 0.8178, 0.6074], ["Tm", 0.0203, 0.1248, 0.6773], ["O", 0.7315, 0.3811, 0.7947], ["Zn", 0.4462, 0.6404, 0.6439], ["O", 0.2172, 0.6714, 0.7743], ["O", 0.2134, 0.8325, 0.8907], ["O", 0.645, 0.0915, 0.8596], ["O", 0.34, 0.5586, 0.5942], ["Tm", 0.0523, 0.2564, 0.7779], ["Tm", 0.0252, 0.3911, 0.6184], ["Zn", 0.9803, 0.0167, 0.7952], ["O", 0.6655, 0.5135, 0.5608], ["O", 0.7231, 0.2079, 0.5106], ["O", 0.7691, 0.8104, 0.7117], ["O", 0.8626, 0.0138, 0.6748], ["Tm", 0.046, 0.9314, 0.9257], ["Tm", 0.9555, 0.2159, 0.8962], ["O", 0.9849, 0.8034, 0.5943], ["Tm", 0.7586, 0.9909, 0.735], ["Tm", 0.3405, 0.2632, 0.8106], ["O", 0.6203, 0.6384, 0.4824], ["O", 0.5243, 0.8027, 0.5735], ["O", 0.2073, 0.5486, 0.9541], ["O", 0.5364, 0.3876, 0.9385], ["O", 0.0779, 0.8788, 0.81], ["Tm", 0.5458, 0.4742, 0.7923], ["Tm", 0.2422, 0.5053, 0.5368], ["O", 0.069, 0.7372, 0.9545], ["O", 0.4617, 0.7965, 0.671], ["O", 0.2966, 0.3185, 0.8822], ["O", 0.1905, 0.1324, 0.7985], ["O", 0.9779, 0.434, 0.7566], ["O", 0.5518, 0.8818, 0.8768], ["Tm", 0.2999, 0.7033, 0.8392], ["Tm", 0.2194, 0.9802, 0.842], ["Tm", 0.5772, 0.1455, 0.5597], ["Tm", 0.7606, 0.1863, 0.8123], ["O", 0.8149, 0.7493, 0.5114], ["O", 0.2423, 0.0593, 0.5656], ["O", 0.8817, 0.0681, 0.934], ["O", 0.9961, 0.0913, 0.6065], ["Tm", 0.6756, 0.7031, 0.5604], ["O", 0.4782, 0.1673, 0.9471], ["O", 0.9773, 0.0626, 0.5158], ["Tm", 0.2719, 0.1709, 0.9247], ["Tm", 0.7947, 0.4705, 0.8608], ["O", 0.1683, 0.5753, 0.8658], ["O", 0.8307, 0.5262, 0.935], ["Tm", 0.9714, 0.5775, 0.7078], ["Zn", 0.1634, 0.3972, 0.8638], ["O", 0.2267, 0.3267, 0.505], ["O", 0.3286, 0.3408, 0.9774], ["O", 0.1877, 0.2952, 0.6007], ["Tm", 0.5885, 0.907, 0.6327], ["O", 0.0257, 0.3077, 0.9532], ["O", 0.3622, 0.8702, 0.812], ["O", 0.1982, 0.6588, 0.4991], ["O", 0.908, 0.8828, 0.9796], ["O", 0.4626, 0.804, 0.9612], ["Tm", 0.3828, 0.7128, 0.7347], ["Tm", 0.4928, 0.4522, 0.578], ["O", 0.7089, 0.0448, 0.5947], ["O", 0.3792, 0.0749, 0.8722], ["O", 0.2967, 0.976, 0.958], ["O", 0.6316, 0.0954, 0.7722], ["Tm", 0.1115, 0.9443, 0.5933], ["O", 0.0587, 0.0096, 0.7352], ["O", 0.9364, 0.6038, 0.8515], ["Tm", 0.4258, 0.4701, 0.8857], ["O", 0.6401, 0.6506, 0.9696], ["O", 0.1098, 0.487, 0.6715], ["O", 0.6658, 0.3022, 0.6903], ["O", 0.3214, 0.5875, 0.6881], ["O", 0.9981, 0.3943, 0.8724], ["O", 0.4004, 0.6552, 0.9], ["O", 0.2787, 0.8777, 0.7223], ["Tm", 0.8804, 0.831, 0.6522], ["O", 0.8757, 0.4965, 0.6026], ["O", 0.3637, 0.8583, 0.4826], ["Zn", 0.6872, 0.6684, 0.7187], ["Tm", 0.5947, 0.7019, 0.8977], ["Tm", 0.8579, 0.1306, 0.5604], ["Tm", 0.723, 0.4448, 0.6386], ["Tm", 0.1064, 0.8171, 0.744], ["O", 0.7904, 0.5341, 0.698], ["O", 0.6142, 0.5318, 0.8651], ["O", 0.4039, 0.1134, 0.7709], ["O", 0.5575, 0.5206, 0.6384], ["O", 0.8163, 0.9527, 0.8028], ["O", 0.9751, 0.6827, 0.766], ["O", 0.1233, 0.0887, 0.8945], ["O", 0.5525, 0.6304, 0.7503], ["Tm", 0.4845, 0.9758, 0.9298], ["Tm", 0.0753, 0.5515, 0.8025], ["O", 0.1738, 0.1093, 0.4794], ["O", 0.3989, 0.5473, 0.8227], ["O", 0.1437, 0.2424, 0.7167], ["O", 0.0442, 0.738, 0.6802], ["O", 0.6189, 0.0514, 0.6848], ["Tm", 0.2754, 0.386, 0.7063], ["Tm", 0.0263, 0.5626, 0.9132], ["O", 0.5055, 0.3226, 0.8422], ["O", 0.7268, 0.2814, 0.5944], ["O", 0.862, 0.18, 0.7484], ["O", 0.1473, 0.1269, 0.9866], ["Tm", 0.3252, 0.1666, 0.6187], ["Tm", 0.8134, 0.3558, 0.7308], ["Tm", 0.5963, 0.2468, 0.8938], ["O", 0.8503, 0.3717, 0.4705], ["O", 0.1142, 0.8743, 0.5223], ["Tm", 0.7478, 0.1623, 0.6513], ["O", 0.9073, 0.2879, 0.6648], ["O", 0.9616, 0.2926, 0.5577], ["O", 0.2003, 0.0376, 0.657], ["O", 0.4593, 0.0269, 0.603], ["Tm", 0.1888, 0.6405, 0.6351], ["O", 0.4237, 0.3589, 0.7544], ["O", 0.4323, 0.4955, 0.5107], ["Tm", 0.9009, 0.7776, 0.8248], ["Tm", 0.5008, 0.0041, 0.8201], ["Tm", 0.5253, 0.1947, 0.723], ["O", 0.7759, 0.2876, 0.8795], ["Tm", 0.0172, 0.7026, 0.5381], ["O", 0.185, 0.3818, 0.7987], ["Tm", 0.28, 0.7367, 0.943], ["Zn", 0.3097, 0.8902, 0.6607], ["O", 0.676, 0.9689, 0.9477], ["O", 0.457, 0.271, 0.5826], ["Tm", 0.3769, 0.9084, 0.5562], ["O", 0.4964, 0.0271, 0.5128], ["O", 0.7424, 0.7578, 0.8631], ["O", 0.9337, 0.8824, 0.8804], ["O", 0.9687, 0.5302, 0.5084]]}, "definitions": "The barrier for holes is the channel's valence edge less the insulator's, and that for electrons is the insulator's conduction edge less the channel's. By our own rule, the glass's valence edge passes over one filled level for every 20 anions, which in oxides usually puts it 0.2 to 0.7 eV under the highest, and with nitrogen can put it further. Its conduction edge passes over up to as many empty levels that are spread over fewer than ten atoms.", "run_times": ["r²SCAN and HSE06 on the channel's crystal in our DFT code (8 atoms): 44 s on 16 vCPUs (Intel Xeon).", "melt, quench and vibrations of the glass with PET-MAD, 6 runs (98 atoms): 1,172 to 2,228 s each on 4 vCPUs (AMD EPYC, Intel Xeon).", "r²SCAN relaxation of the glass in our DFT code, 6 runs (98 atoms): 175 to 570 s each on 16 vCPUs (AMD EPYC, Intel Xeon).", "levels of the glass in our DFT code, once with HSE06 and twice with dielectric-dependent PBE0, 6 runs (98 atoms): 226 to 388 s each on 16 vCPUs (AMD EPYC, Intel Xeon).", "melt and quench of the insulator on the channel with PET-MAD, 10 runs (229 atoms): 565 to 1,165 s each on 16 vCPUs (AMD EPYC, Intel Xeon).", "r²SCAN relaxation of the stack in our DFT code, 10 runs (229 atoms): 271 to 561 s each on 16 vCPUs (AMD EPYC, Intel Xeon)."]}